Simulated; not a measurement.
{"formula": "Ba2InGa3Sn4", "space_group": "P-4m2", "property": "band gap", "method": {"name": "HSE06, without phonons or spin–orbit coupling", "program": "dft", "known_error": "In our tests HSE06 closed several narrow gaps, of up to 0.3 eV, and an optical one of 0.75 eV. A zero can also be false where the real crystal has a lower symmetry."}, "notes": ["The remaining notes are on the crystal's structure and ground state.", "r²SCAN puts grey tin, the reference for Sn, about 0.1 eV per atom too far below white tin, the metal (against the real difference in Mehl et al., arXiv:2010.07168). So a metal's formation energy can be about 0.1 eV too high for each Sn atom, as our fit to measured intermetallics also finds, with a wide scatter. That changes its energy above the hull only where elemental Sn is a competing phase."], "values": {"band_gap_eV": 0.0, "band_gap_with_spin_orbit_eV": null}, "structure": {"cell": {"a": 5.174, "c": 10.588}, "sites": [["Ba", "2g", 0, 0.5, 0.2515], ["In", "1a", 0, 0, 0], ["Ga", "1b", 0.5, 0.5, 0], ["Ga", "2g", 0, 0.5, 0.6123], ["Sn", "1c", 0.5, 0.5, 0.5], ["Sn", "1d", 0, 0, 0.5], ["Sn", "2g", 0, 0.5, 0.8695]], "relaxed_in": "r²SCAN", "starting_structure": "a calculated one from the Alexandria database"}, "ground_state": {"method": "r²SCAN", "program": "dft", "energy_above_hull_meV_per_atom": 41, "band_gap_eV": 0.0, "band_gap_with_spin_orbit_eV": 0.0, "magnetic_order": "none"}, "notes_on_the_results": {"notes": ["HSE06 with spin–orbit coupling wasn't run, since so plain a metal would have no gap with it either."]}, "run_times": {"this_property": ["HSE06 single point with band energies (10 atoms, 64 k-points, bands at 6 k-points): 41 s on 16 vCPUs (AMD EPYC)."]}}